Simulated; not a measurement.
{"material": "amorphous Y₀.₉Zn₀.₁O₁.₄₅ on GaN", "family": "amorphous insulators on GaN and silicon carbide", "design": {"channel": "GaN", "host": "Y", "guest": "Zn", "share": 0.1, "nitrogen": 0}, "what": "one cell of amorphous Y₀.₉Zn₀.₁O₁.₄₅", "formula": "Y36Zn4O58", "method": "Quenched from the melt with the learned potential PET-MAD, which also gave the vibrations, and relaxed with its cell in r²SCAN (our DFT code). The gap with vibrations is from one snapshot, so its difference from the gap at rest is noisy. A gap is at Γ. It passes over one filled level for every 20 anions, and up to as many empty ones that are spread over fewer than ten atoms. The optical permittivity is from r²SCAN in VASP.", "check_against_measurements": {"summary": "Barriers for holes were compared with 18 photoemission values from three groups, mostly of simple oxides on GaN. A change of insulator within one group's values was 0.63 eV off, against 1.03 eV for predicting no change, but among the metal oxides alone it was hardly better than predicting no change. Barriers for electrons failed the same check (1.6 eV off, no better than no change), and oxynitrides, the interface's own dipole and the other properties are unchecked.", "properties": {"barrier for holes": {"bar": "missed, with an error in a change of 0.63 eV, where 0.5 was allowed and predicting no change gives 1.03", "least_change_taken_as_resolved": "0.65 eV"}}, "failed": {"barrier for electrons": "an error in a change of 1.63 eV, against a bar of 0.50 and 1.60 for predicting no change"}}, "known_limit": "Against 12 measured cases on GaN and SiC, ten of this method's conduction edges were within about 0.8 eV, as often high as low. MgO's was about 3 eV too low, and that of an oxide of Al and Ti 1.5 eV too high. So a change in the barrier for electrons between insulators was no better than predicting none.", "caveats": ["By our own rule, a cell is partly crystallised if its cations' strongest Bragg peak is over half a perfect crystal's. Glassy ones have 0.15 to 0.4 of it, and some lie between.", "The hybrid's gaps of these glasses can miss those of real films by about 2 eV either way. Silica's is 9.9 eV against a measured 8.9 (Afanas'ev and Stesmans, 2000), and MgO's barriers on GaN are 2.3 eV for holes and 0.1 for electrons, against a measured 1.2 and 2.8 (Supardan and colleagues, 2019)."], "quench_ps": 13.8, "partly_crystallised": false, "density_g_cm3": 4.949, "optical_permittivity_zz": 3.745, "gap_ev": {"r2scan": 3.887, "hse06": 4.897, "dielectric_dependent_pbe0": 5.781, "dielectric_dependent_pbe0_with_vibrations": 5.588}, "cations": {"Y": {"anions_around": 5.889, "median_bond_angstrom": 2.273}, "Zn": {"anions_around": 4.0, "median_bond_angstrom": 1.991}}, "largest_force_left_ev_angstrom": 0.033, "structure_from_learned_potential": {"lattice_angstrom": [[11.406, 0.0, 0.0], [0.0, 11.406, 0.0], [0.0, 0.0, 11.406]], "sites_fractional": [["O", 0.092, 0.6905, 0.0371], ["Y", 0.442, 0.847, 0.5112], ["O", 0.2434, 0.258, 0.7592], ["O", 0.5974, 0.6218, 0.2414], ["Y", 0.992, 0.8114, 0.1642], ["Y", 0.8009, 0.7119, 0.6771], ["O", 0.094, 0.4025, 0.1194], ["Y", 0.9662, 0.165, 0.6128], ["O", 0.8845, 0.9664, 0.0751], ["O", 0.6098, 0.9454, 0.9218], ["Y", 0.5541, 0.0125, 0.3011], ["O", 0.3543, 0.7054, 0.3946], ["Zn", 0.513, 0.7369, 0.1314], ["O", 0.1325, 0.4993, 0.8175], ["O", 0.7707, 0.215, 0.9901], ["Y", 0.3526, 0.3493, 0.6234], ["Y", 0.2062, 0.8908, 0.6836], ["Y", 0.72, 0.759, 0.3249], ["O", 0.2534, 0.483, 0.3012], ["Y", 0.26, 0.8468, 0.2676], ["O", 0.2298, 0.2072, 0.2643], ["O", 0.7939, 0.1128, 0.7379], ["Y", 0.2037, 0.5626, 0.1291], ["Y", 0.4819, 0.5249, 0.9274], ["O", 0.3823, 0.2256, 0.4819], ["O", 0.8487, 0.7654, 0.863], ["O", 0.1465, 0.7541, 0.8092], ["O", 0.7164, 0.3723, 0.5016], ["O", 0.3253, 0.9467, 0.8521], ["Y", 0.7149, 0.9979, 0.5796], ["Y", 0.737, 0.831, 0.0116], ["O", 0.7914, 0.4133, 0.2103], ["Y", 0.649, 0.2365, 0.8163], ["O", 0.3275, 0.9985, 0.5825], ["O", 0.9804, 0.2119, 0.2332], ["O", 0.6943, 0.4074, 0.761], ["O", 0.0845, 0.0223, 0.6036], ["O", 0.0161, 0.1869, 0.9822], ["O", 0.1131, 0.9868, 0.3291], ["Y", 0.1079, 0.3449, 0.3252], ["Y", 0.1371, 0.3229, 0.8984], ["Y", 0.1243, 0.105, 0.1346], ["Y", 0.2358, 0.1012, 0.4444], ["O", 0.8255, 0.7113, 0.1457], ["O", 0.6186, 0.8741, 0.4306], ["O", 0.3783, 0.6862, 0.8915], ["Y", 0.3607, 0.1369, 0.8496], ["O", 0.6175, 0.6816, 0.7107], ["Y", 0.9989, 0.6378, 0.8792], ["Y", 0.8222, 0.4769, 0.3962], ["O", 0.885, 0.4853, 0.9641], ["O", 0.3438, 0.73, 0.1327], ["O", 0.5044, 0.3575, 0.2495], ["O", 0.8488, 0.8643, 0.5898], ["O", 0.7459, 0.6274, 0.4796], ["O", 0.9179, 0.56, 0.7033], ["O", 0.2277, 0.5027, 0.5851], ["Y", 0.0538, 0.4402, 0.6312], ["Y", 0.8596, 0.0727, 0.2828], ["O", 0.6156, 0.4218, 0.0112], ["O", 0.6926, 0.1558, 0.2665], ["O", 0.1643, 0.9202, 0.1048], ["Y", 0.3548, 0.2837, 0.1418], ["O", 0.3771, 0.9637, 0.359], ["O", 0.3614, 0.7663, 0.6627], ["Zn", 0.5353, 0.0398, 0.0285], ["O", 0.1173, 0.7131, 0.2766], ["Y", 0.5053, 0.8162, 0.8006], ["Y", 0.6112, 0.5088, 0.6225], ["O", 0.2531, 0.1916, 0.0052], ["Zn", 0.8536, 0.4251, 0.8045], ["O", 0.879, 0.8766, 0.317], ["O", 0.9784, 0.3079, 0.7534], ["O", 0.5165, 0.1975, 0.9548], ["Y", 0.9184, 0.3316, 0.0856], ["O", 0.0122, 0.4879, 0.4354], ["Y", 0.7286, 0.5529, 0.0863], ["O", 0.338, 0.4526, 0.0381], ["Y", 0.5685, 0.2823, 0.4184], ["O", 0.126, 0.7768, 0.5413], ["O", 0.0982, 0.2644, 0.5063], ["O", 0.5911, 0.1046, 0.4768], ["O", 0.4831, 0.4517, 0.4918], ["O", 0.5512, 0.9385, 0.6613], ["Y", 0.8769, 0.0815, 0.9191], ["Y", 0.9963, 0.9008, 0.473], ["Y", 0.246, 0.8085, 0.968], ["Y", 0.2788, 0.6132, 0.7411], ["O", 0.616, 0.8725, 0.1774], ["Y", 0.4443, 0.5382, 0.3274], ["O", 0.437, 0.4832, 0.7428], ["O", 0.4749, 0.1194, 0.16], ["O", 0.8709, 0.08, 0.472], ["Zn", 0.4669, 0.0941, 0.5948], ["Y", 0.1762, 0.6255, 0.4369], ["O", 0.605, 0.6814, 0.9912], ["Y", 0.6285, 0.267, 0.1205], ["O", 0.4868, 0.2138, 0.7134]]}, "structure_after_r2scan": {"lattice_angstrom": [[11.402, 0.056, 0.1], [0.056, 11.416, -0.346], [0.1, -0.346, 11.327]], "sites_fractional": [["O", 0.0985, 0.6883, 0.0372], ["Y", 0.4348, 0.8554, 0.5126], ["O", 0.2473, 0.2646, 0.7505], ["O", 0.5982, 0.6178, 0.2477], ["Y", 0.9912, 0.8083, 0.1664], ["Y", 0.8063, 0.7155, 0.6795], ["O", 0.0969, 0.3941, 0.1121], ["Y", 0.9569, 0.1675, 0.6212], ["O", 0.8841, 0.9642, 0.0805], ["O", 0.6152, 0.9337, 0.9261], ["Y", 0.552, 0.0109, 0.2982], ["O", 0.3486, 0.7068, 0.3965], ["Zn", 0.5137, 0.73, 0.1417], ["O", 0.139, 0.502, 0.815], ["O", 0.7721, 0.2065, 0.9891], ["Y", 0.3597, 0.355, 0.622], ["Y", 0.1982, 0.8955, 0.6927], ["Y", 0.7228, 0.7573, 0.3332], ["O", 0.2545, 0.4766, 0.2965], ["Y", 0.2538, 0.845, 0.2767], ["O", 0.2297, 0.2009, 0.2545], ["O", 0.7885, 0.1177, 0.7392], ["Y", 0.2024, 0.5604, 0.13], ["Y", 0.486, 0.5266, 0.9259], ["O", 0.3886, 0.228, 0.4736], ["O", 0.8578, 0.7744, 0.8651], ["O", 0.1486, 0.7576, 0.8145], ["O", 0.723, 0.3722, 0.4981], ["O", 0.3276, 0.9489, 0.8638], ["Y", 0.7074, 0.0014, 0.5809], ["Y", 0.7365, 0.8226, 0.0195], ["O", 0.788, 0.4053, 0.2065], ["Y", 0.6497, 0.2526, 0.8253], ["O", 0.315, 0.0153, 0.5951], ["O", 0.9811, 0.2086, 0.2249], ["O", 0.6948, 0.4186, 0.7603], ["O", 0.0542, 0.0149, 0.6452], ["O", 0.0143, 0.1744, 0.9644], ["O", 0.1175, 0.9788, 0.3547], ["Y", 0.1077, 0.3402, 0.3201], ["Y", 0.1347, 0.3255, 0.8921], ["Y", 0.1259, 0.1073, 0.1125], ["Y", 0.2385, 0.1087, 0.4401], ["O", 0.8284, 0.7036, 0.1459], ["O", 0.6105, 0.8751, 0.4329], ["O", 0.3861, 0.6911, 0.8895], ["Y", 0.3628, 0.1379, 0.8326], ["O", 0.6229, 0.6911, 0.712], ["Y", 0.0033, 0.6392, 0.8792], ["Y", 0.8257, 0.4737, 0.3932], ["O", 0.8903, 0.4825, 0.9666], ["O", 0.3442, 0.7291, 0.1349], ["O", 0.5052, 0.3572, 0.2471], ["O", 0.833, 0.8603, 0.5819], ["O", 0.7473, 0.6248, 0.481], ["O", 0.9222, 0.5615, 0.703], ["O", 0.2317, 0.5046, 0.5795], ["Y", 0.0605, 0.4367, 0.6277], ["Y", 0.8606, 0.0715, 0.2819], ["O", 0.6184, 0.4082, 0.9991], ["O", 0.6923, 0.1549, 0.2653], ["O", 0.1609, 0.9205, 0.1154], ["Y", 0.354, 0.2866, 0.1355], ["O", 0.3761, 0.9652, 0.3622], ["O", 0.3585, 0.7722, 0.6618], ["Zn", 0.5238, 0.0371, 0.0179], ["O", 0.1142, 0.7069, 0.278], ["Y", 0.5017, 0.8242, 0.7974], ["Y", 0.6166, 0.5138, 0.6213], ["O", 0.2527, 0.1955, 0.9927], ["Zn", 0.8536, 0.4338, 0.8017], ["O", 0.8788, 0.8768, 0.3198], ["O", 0.9802, 0.3172, 0.7534], ["O", 0.5101, 0.1936, 0.951], ["Y", 0.9179, 0.3227, 0.0776], ["O", 0.0148, 0.4852, 0.4348], ["Y", 0.7291, 0.5437, 0.0873], ["O", 0.3439, 0.455, 0.0372], ["Y", 0.5758, 0.2819, 0.4126], ["O", 0.1205, 0.7793, 0.5477], ["O", 0.0968, 0.2587, 0.5031], ["O", 0.5936, 0.1069, 0.4736], ["O", 0.4891, 0.4533, 0.4901], ["O", 0.5389, 0.954, 0.666], ["Y", 0.871, 0.0629, 0.9119], ["Y", 0.9907, 0.9038, 0.4828], ["Y", 0.2506, 0.8085, 0.9746], ["Y", 0.2831, 0.6186, 0.7389], ["O", 0.6206, 0.8628, 0.1852], ["Y", 0.4445, 0.5353, 0.3305], ["O", 0.4423, 0.4923, 0.7384], ["O", 0.4762, 0.1186, 0.1589], ["O", 0.8683, 0.0783, 0.4751], ["Zn", 0.464, 0.1043, 0.5873], ["Y", 0.1727, 0.625, 0.4381], ["O", 0.6102, 0.6687, 0.9995], ["Y", 0.6291, 0.2606, 0.1193], ["O", 0.4934, 0.2279, 0.7096]]}, "run_times": ["r²SCAN and HSE06 on the channel's crystal in our DFT code (4 atoms): 11 s on 16 vCPUs (Intel Xeon).", "melt, quench and vibrations of the glass with PET-MAD, 6 runs (98 atoms): 1,544 to 2,130 s each on 4 vCPUs (AMD EPYC).", "r²SCAN relaxation of the glass in our DFT code, 6 runs (98 atoms): 142 to 667 s each on 16 vCPUs (Intel Xeon).", "levels of the glass in our DFT code, once with HSE06 and twice with dielectric-dependent PBE0, 6 runs (98 atoms): 354 to 741 s each on 16 vCPUs (Intel Xeon).", "melt and quench of the insulator on the channel with PET-MAD, 10 runs (280 atoms): 936 to 2,673 s each on 16 vCPUs (AMD EPYC, Intel Xeon).", "r²SCAN relaxation of the stack in our DFT code, 10 runs (370 atoms): 285 to 1,100 s each on 16 vCPUs (Intel Xeon)."]}